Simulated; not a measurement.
{"formula": "Fe5Si", "space_group": "Cmmm", "property": "electric field gradients and quadrupole couplings", "method": {"name": "r²SCAN", "program": "dft", "known_error": "In our tests on 74 crystals, none a known magnet or with a U, 83 quadrupole couplings lay typically 10% from the measured ones, but small ones can be far off, and in four salts with nearly degenerate d orbitals Fe's Mössbauer splittings were mostly 1.6 to 3 times too large."}, "notes": ["The gradients are for atoms at rest. Vzz is the tensor's principal value of largest size. A site's number counts its element's sites in the structure's order.", "The gradients are those of the magnetic state, whose order, uneven filling of the orbitals or slight distortion can give a site a gradient or an asymmetry that the structure's symmetry forbids. Where it makes a site's atoms differ, the largest is given.", "The remaining notes are on the crystal's structure and ground state.", "r²SCAN puts the magnetic metals Cr, Fe and Co too low in energy beside many of their compounds, so one that has been made can seem unstable, most of all where that element is among its competing phases.", "r²SCAN can give a metal moments that are too large, or that the real one lacks, and can choose the wrong order."], "caution": "Some of these results are doubtful; see the notes after them.", "structure": {"cell": {"a": 3.904, "b": 11.68, "c": 3.041}, "sites": [["Fe", "2a", 0, 0, 0], ["Fe", "4i", 0, 0.3341, 0], ["Fe", "4j", 0, 0.1637, 0.5], ["Si", "2c", 0.5, 0, 0.5]], "relaxed_in": "r²SCAN", "starting_structure": "a calculated one from the Alexandria database"}, "values": {"sites": {"Fe1": {"Vzz_1e21_V_per_m2": -6.43, "asymmetry": 0.31, "Vzz_axis": "along b"}, "Fe2": {"Vzz_1e21_V_per_m2": -3.87, "asymmetry": 0.0, "Vzz_axis": "along a"}, "Fe3": {"Vzz_1e21_V_per_m2": -1.94, "asymmetry": 0.17, "Vzz_axis": "along c"}, "Si": {"Vzz_1e21_V_per_m2": 1.22, "asymmetry": 0.02}}}, "ground_state": {"method": "r²SCAN", "program": "dft", "energy_above_hull_meV_per_atom": 30, "magnetic_order": "ferromagnetic"}, "notes_on_the_results": {"notes": ["By Löwdin's projections, Fe1's d orbitals hold 6.88 electrons, and dxy + dx²−y² − (dxz + dyz)/2 − dz² is −0.14, with z along the axis of Vzz; Fe2's d orbitals hold 6.80 electrons, and dxy + dx²−y² − (dxz + dyz)/2 − dz² is −0.08, with z along the axis of Vzz; Fe3's d orbitals hold 6.77 electrons, and dxy + dx²−y² − (dxz + dyz)/2 − dz² is −0.05, with z along the axis of Vzz. These counts move charge from anions to cations, so they compare only between sites with like neighbours, and to about 0.03 electron. A positive imbalance makes Vzz more positive, but uneven p orbitals, which aren't counted, often outweigh it.", "At Si, a coarser mesh of k-points may change the gradient by up to a quarter, or by 0.04 × 10²¹ V/m² where it is small.", "The remaining notes are on the crystal's structure and ground state.", "Another structure of this formula, one from Alexandria in space group P-3m1, lies 29 meV per atom below the crystal."]}, "run_times": {"this_property": ["r²SCAN single point with electric field gradients, 2 runs (6 atoms, spin-polarised): 49 s (2,688 k-points) and 82 s (5,400 k-points) on 16 vCPUs (AMD EPYC).", "r²SCAN single point (6 atoms, 1,188 k-points, spin-polarised): 81 s on 4 vCPUs (AMD EPYC).", "Together these used 40 vCPU-minutes."]}}